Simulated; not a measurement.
{"material": "amorphous Er₂Zr₂O₇ on GaN", "family": "amorphous insulators on GaN and silicon carbide", "design": {"channel": "GaN", "host": "Er", "guest": "Zr", "share": 0.5, "nitrogen": 0}, "what": "one cell of amorphous Er₂Zr₂O₇", "formula": "Er18Zr18O63", "method": "Quenched from the melt with the learned potential PET-MAD, which also gave the vibrations, and relaxed with its cell in r²SCAN (our DFT code). The gap with vibrations is from one snapshot, so its difference from the gap at rest is noisy. A gap is at Γ. It passes over one filled level for every 20 anions, and up to as many empty ones that are spread over fewer than ten atoms. The optical permittivity is from r²SCAN in VASP.", "check_against_measurements": {"summary": "Barriers for holes were compared with 18 photoemission values from three groups, mostly of simple oxides on GaN. A change of insulator within one group's values was 0.63 eV off, against 1.03 eV for predicting no change, but among the metal oxides alone it was hardly better than predicting no change. Barriers for electrons failed the same check (1.6 eV off, no better than no change), and oxynitrides, the interface's own dipole and the other properties are unchecked.", "properties": {"barrier for holes": {"bar": "missed, with an error in a change of 0.63 eV, where 0.5 was allowed and predicting no change gives 1.03", "least_change_taken_as_resolved": "0.65 eV"}}, "failed": {"barrier for electrons": "an error in a change of 1.63 eV, against a bar of 0.50 and 1.60 for predicting no change"}}, "known_limit": "Against 12 measured cases on GaN and SiC, ten of this method's conduction edges were within about 0.8 eV, as often high as low. MgO's was about 3 eV too low, and that of an oxide of Al and Ti 1.5 eV too high. So a change in the barrier for electrons between insulators was no better than predicting none. Where our DFT code holds a lanthanide's 4f shell in the core, it uses pslibrary's PAW files with an added f projector. That projector was set by agreement with VASP, so a repeat in VASP isn't wholly independent.", "caveats": ["The learned potential treated Er as Y. DFT has Er with its 4f shell in the core, so the edges leave out any 4f levels.", "By our own rule, a cell is partly crystallised if its cations' strongest Bragg peak is over half a perfect crystal's. Glassy ones have 0.15 to 0.4 of it, and some lie between.", "The hybrid's gaps of these glasses can miss those of real films by about 2 eV either way. Silica's is 9.9 eV against a measured 8.9 (Afanas'ev and Stesmans, 2000), and MgO's barriers on GaN are 2.3 eV for holes and 0.1 for electrons, against a measured 1.2 and 2.8 (Supardan and colleagues, 2019)."], "quench_ps": 13.8, "partly_crystallised": false, "density_g_cm3": 7.117, "optical_permittivity_zz": 4.151, "gap_ev": {"r2scan": 4.249, "hse06": 5.287, "dielectric_dependent_pbe0": 5.963, "dielectric_dependent_pbe0_with_vibrations": 6.011}, "cations": {"Er": {"anions_around": 6.833, "median_bond_angstrom": 2.278}, "Zr": {"anions_around": 6.333, "median_bond_angstrom": 2.124}}, "largest_force_left_ev_angstrom": 0.04, "structure_from_learned_potential": {"lattice_angstrom": [[11.097, 0.0, 0.0], [0.0, 11.097, 0.0], [0.0, 0.0, 11.097]], "sites_fractional": [["O", 0.0694, 0.6598, 0.426], ["Zr", 0.2054, 0.7523, 0.9033], ["O", 0.9386, 0.0156, 0.9723], ["O", 0.6412, 0.623, 0.3463], ["Zr", 0.2821, 0.6463, 0.4632], ["Zr", 0.3567, 0.2671, 0.5377], ["O", 0.514, 0.4424, 0.8808], ["Zr", 0.987, 0.1828, 0.6783], ["O", 0.1195, 0.1936, 0.0867], ["O", 0.0106, 0.1319, 0.5081], ["Er", 0.4709, 0.5691, 0.7167], ["O", 0.5806, 0.7373, 0.7854], ["O", 0.3122, 0.6049, 0.8397], ["O", 0.5389, 0.6121, 0.0367], ["O", 0.0592, 0.6843, 0.9958], ["Er", 0.1317, 0.6084, 0.1822], ["Er", 0.9177, 0.9101, 0.8058], ["Er", 0.6345, 0.4513, 0.4358], ["O", 0.8247, 0.7389, 0.8959], ["Er", 0.8711, 0.9632, 0.4967], ["O", 0.8168, 0.3214, 0.0484], ["O", 0.4402, 0.4003, 0.4235], ["Zr", 0.6891, 0.1613, 0.2744], ["Er", 0.7888, 0.1578, 0.9477], ["O", 0.2338, 0.5033, 0.3488], ["O", 0.0827, 0.7931, 0.772], ["O", 0.5939, 0.2319, 0.9655], ["O", 0.2201, 0.9749, 0.2868], ["O", 0.041, 0.4713, 0.8719], ["Zr", 0.1202, 0.3511, 0.0011], ["Zr", 0.9172, 0.5708, 0.9679], ["O", 0.9871, 0.7564, 0.2267], ["Er", 0.6377, 0.7715, 0.998], ["O", 0.7962, 0.5559, 0.1173], ["O", 0.2443, 0.7313, 0.293], ["O", 0.8736, 0.1897, 0.2537], ["O", 0.8365, 0.0582, 0.6741], ["O", 0.0064, 0.4652, 0.1024], ["O", 0.2878, 0.2213, 0.3449], ["Zr", 0.3806, 0.5224, 0.0059], ["Zr", 0.3394, 0.3765, 0.2686], ["Er", 0.5849, 0.7895, 0.4466], ["Er", 0.8867, 0.9319, 0.1476], ["O", 0.2379, 0.4451, 0.1174], ["O", 0.4638, 0.4061, 0.1386], ["O", 0.7171, 0.0608, 0.1218], ["Zr", 0.8082, 0.4066, 0.6951], ["O", 0.4487, 0.653, 0.5336], ["Er", 0.3391, 0.8438, 0.1636], ["Zr", 0.806, 0.672, 0.2806], ["O", 0.7496, 0.798, 0.1532], ["O", 0.9742, 0.362, 0.6252], ["O", 0.1098, 0.2447, 0.8298], ["O", 0.519, 0.151, 0.7231], ["O", 0.0448, 0.3434, 0.3037], ["O", 0.7238, 0.0731, 0.4248], ["O", 0.8448, 0.2582, 0.7895], ["Zr", 0.7499, 0.6716, 0.7351], ["Er", 0.6461, 0.4319, 0.0434], ["O", 0.4707, 0.8714, 0.3189], ["O", 0.381, 0.1165, 0.9378], ["O", 0.1923, 0.3266, 0.5565], ["Er", 0.0529, 0.4513, 0.4598], ["O", 0.8389, 0.8063, 0.6551], ["O", 0.188, 0.5733, 0.6055], ["O", 0.9777, 0.975, 0.3152], ["O", 0.2105, 0.8977, 0.0114], ["Er", 0.0785, 0.1512, 0.3143], ["Zr", 0.5347, 0.0641, 0.0422], ["O", 0.3022, 0.0806, 0.564], ["O", 0.481, 0.8908, 0.0331], ["O", 0.5071, 0.1154, 0.2153], ["O", 0.5843, 0.9449, 0.5909], ["O", 0.2904, 0.6747, 0.0646], ["Zr", 0.2058, 0.9442, 0.6359], ["O", 0.0481, 0.8846, 0.5339], ["Er", 0.506, 0.9385, 0.7696], ["O", 0.8864, 0.5711, 0.6504], ["Zr", 0.8811, 0.3727, 0.2176], ["O", 0.652, 0.9881, 0.9005], ["O", 0.6873, 0.344, 0.2689], ["O", 0.7111, 0.3067, 0.5708], ["O", 0.6546, 0.5345, 0.6371], ["O", 0.3908, 0.3685, 0.6887], ["Zr", 0.6425, 0.1304, 0.5855], ["Er", 0.3919, 0.0401, 0.3745], ["Zr", 0.1026, 0.8415, 0.3574], ["Er", 0.1681, 0.0739, 0.9367], ["O", 0.515, 0.175, 0.4668], ["Er", 0.1846, 0.42, 0.7363], ["O", 0.7849, 0.805, 0.4054], ["O", 0.2915, 0.3652, 0.9131], ["O", 0.0815, 0.0298, 0.7483], ["O", 0.7736, 0.5116, 0.8546], ["O", 0.3108, 0.8856, 0.7718], ["Er", 0.0207, 0.7007, 0.6113], ["O", 0.2575, 0.8236, 0.5066], ["Zr", 0.4497, 0.2703, 0.8498], ["O", 0.8654, 0.5025, 0.3574]]}, "structure_after_r2scan": {"lattice_angstrom": [[10.711, -0.009, 0.085], [-0.009, 11.285, 0.242], [0.085, 0.242, 10.933]], "sites_fractional": [["O", 0.0546, 0.6668, 0.427], ["Zr", 0.2125, 0.761, 0.9075], ["O", 0.9478, 0.017, 0.973], ["O", 0.6288, 0.6311, 0.3435], ["Zr", 0.2808, 0.6348, 0.4626], ["Zr", 0.369, 0.2463, 0.5544], ["O", 0.5139, 0.4423, 0.8811], ["Zr", 0.9968, 0.1794, 0.6679], ["O", 0.1259, 0.1938, 0.1056], ["O", 0.0068, 0.1288, 0.5014], ["Er", 0.4677, 0.5649, 0.7152], ["O", 0.5793, 0.7355, 0.7701], ["O", 0.3117, 0.6095, 0.841], ["O", 0.543, 0.6069, 0.0299], ["O", 0.0612, 0.681, 0.9952], ["Er", 0.1351, 0.6181, 0.1806], ["Er", 0.9026, 0.9153, 0.8072], ["Er", 0.6299, 0.4586, 0.4338], ["O", 0.8238, 0.7346, 0.8898], ["Er", 0.8618, 0.9545, 0.4964], ["O", 0.8428, 0.3534, 0.0332], ["O", 0.4322, 0.3992, 0.4301], ["Zr", 0.6797, 0.1677, 0.2693], ["Er", 0.8251, 0.1837, 0.9631], ["O", 0.2169, 0.5025, 0.349], ["O", 0.0829, 0.8064, 0.7761], ["O", 0.6119, 0.2306, 0.9529], ["O", 0.222, 0.9742, 0.288], ["O", 0.0427, 0.4728, 0.8761], ["Zr", 0.112, 0.3513, 0.013], ["Zr", 0.9157, 0.5677, 0.9711], ["O", 0.9867, 0.765, 0.2204], ["Er", 0.6375, 0.7677, 0.9895], ["O", 0.7872, 0.5608, 0.1208], ["O", 0.2469, 0.7336, 0.2997], ["O", 0.8702, 0.1995, 0.2269], ["O", 0.8327, 0.0543, 0.6662], ["O", 0.0097, 0.4777, 0.1195], ["O", 0.2791, 0.2211, 0.3624], ["Zr", 0.3774, 0.5234, 0.0043], ["Zr", 0.3317, 0.3754, 0.2766], ["Er", 0.5794, 0.7895, 0.4502], ["Er", 0.8826, 0.9331, 0.1458], ["O", 0.2361, 0.4526, 0.1201], ["O", 0.463, 0.4018, 0.1413], ["O", 0.7242, 0.066, 0.1136], ["Zr", 0.8103, 0.4072, 0.693], ["O", 0.4521, 0.6443, 0.5301], ["Er", 0.3418, 0.8495, 0.1667], ["Zr", 0.7979, 0.6774, 0.2768], ["O", 0.7434, 0.8011, 0.1445], ["O", 0.9874, 0.3622, 0.6278], ["O", 0.0727, 0.2423, 0.8656], ["O", 0.506, 0.1688, 0.697], ["O", 0.0289, 0.3416, 0.3269], ["O", 0.7431, 0.0912, 0.4198], ["O", 0.8303, 0.2481, 0.7765], ["Zr", 0.7543, 0.667, 0.7279], ["Er", 0.6449, 0.435, 0.0416], ["O", 0.4686, 0.8772, 0.3247], ["O", 0.3854, 0.1187, 0.9331], ["O", 0.1981, 0.2465, 0.6306], ["Er", 0.0285, 0.4725, 0.4615], ["O", 0.8486, 0.805, 0.652], ["O", 0.1778, 0.5469, 0.5993], ["O", 0.9692, 0.9788, 0.3112], ["O", 0.2079, 0.9008, 0.0189], ["Er", 0.0689, 0.1537, 0.3108], ["Zr", 0.549, 0.0586, 0.0268], ["O", 0.3255, 0.0498, 0.5582], ["O", 0.4873, 0.8889, 0.0338], ["O", 0.5048, 0.1111, 0.2], ["O", 0.6036, 0.9484, 0.5796], ["O", 0.2998, 0.6815, 0.0699], ["Zr", 0.2065, 0.9364, 0.643], ["O", 0.0482, 0.8916, 0.5299], ["Er", 0.5173, 0.9277, 0.7541], ["O", 0.8976, 0.5704, 0.6393], ["Zr", 0.8766, 0.3818, 0.2243], ["O", 0.663, 0.968, 0.8846], ["O", 0.6811, 0.3483, 0.2626], ["O", 0.7183, 0.3157, 0.5588], ["O", 0.657, 0.5317, 0.6324], ["O", 0.3909, 0.3783, 0.6855], ["Zr", 0.6617, 0.1395, 0.5823], ["Er", 0.3938, 0.047, 0.3655], ["Zr", 0.096, 0.8436, 0.3546], ["Er", 0.1586, 0.0776, 0.948], ["O", 0.5274, 0.1766, 0.4486], ["Er", 0.1754, 0.4029, 0.739], ["O", 0.7771, 0.8091, 0.3985], ["O", 0.2851, 0.3595, 0.9149], ["O", 0.0865, 0.0341, 0.7532], ["O", 0.7729, 0.5119, 0.8494], ["O", 0.3216, 0.8799, 0.7788], ["Er", 0.0377, 0.7064, 0.619], ["O", 0.2412, 0.7856, 0.5468], ["Zr", 0.4511, 0.2743, 0.8475], ["O", 0.8483, 0.5068, 0.3645]]}, "run_times": ["r²SCAN and HSE06 on the channel's crystal in our DFT code (4 atoms): 11 s on 16 vCPUs (Intel Xeon).", "melt, quench and vibrations of the glass with PET-MAD, 6 runs (99 atoms): 2,040 to 2,109 s each on 4 vCPUs (AMD EPYC).", "r²SCAN relaxation of the glass in our DFT code, 6 runs (99 atoms): 225 to 814 s each on 16 vCPUs (AMD EPYC, Intel Xeon).", "levels of the glass in our DFT code, once with HSE06 and twice with dielectric-dependent PBE0, 6 runs (99 atoms): 215 to 430 s each on 16 vCPUs (AMD EPYC, Intel Xeon).", "melt and quench of the insulator on the channel with PET-MAD, 10 runs (276 atoms): 1,455 to 6,956 s each on 16 vCPUs (AMD EPYC).", "r²SCAN relaxation of the stack in our DFT code, 10 runs (366 atoms): 337 to 1,085 s each on 16 vCPUs (AMD EPYC, Intel Xeon)."]}